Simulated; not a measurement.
{"step": "HCHO* → CH2* + O*", "covered_by": "C6H6*, 3 in the cell, or 1.7 a nm²", "abbreviations": {"C6H6": "benzene, C6H6"}, "face": "Mo(110)", "about": "Part of a network of reactions for the thermal atomic layer deposition of Mo on itself. The slab was cut from the crystal at rev-vdW-DF2's lattice (a = 3.149 Å), and is 6.7 Å thick, with its lowest 50% of atoms held. In rev-vdW-DF2's tests of this slab with Cl, CO and an adatom, a finer k-mesh than the energies' moved an energy of adsorption by up to 0.03 eV (1.5%), a wider cell (where the site was the same) by 0.02 eV (0.8%), and more held layers by 0.02 eV (0.9%), where the percentages are of those energies' mean size. ", "method": "Plane-wave PAW DFT in our DFT code. rev-vdW-DF2 made the structures and vibrations, from starts that learned potentials proposed, and r²SCAN+rVV10, optB88-vdW and RPBE are single points on those structures. optB88-vdW is close kin to rev-vdW-DF2, so their agreement shows little. RPBE has no dispersion, so it binds large fragments too weakly, to the slab and to each other. A star marks what is adsorbed. Energies are electronic, with no zero-point energy unless they say so. PET-MAD ran with D3 dispersion. The slab is Mo100, with its lowest 50 atoms held, in a cell of 1.75 nm² by 22.5 Å, with a dipole correction. Its k-mesh is 2×2 shifted for structures and 3×3 for energies, which are extrapolated from a Gaussian smearing of 0.2 eV. Each energy had a search for lower electronic states. rev-vdW-DF2's also tested for a magnet, and the other methods have spin only where it found one. In a bond or a structure the slab's atoms are marked (s) and the layer's (l), and z is from the slab's highest atom under the layer alone. Atoms count as bonded within 1.22 times the sum of their covalent radii plus 0.1 Å, and hollows of different stacking aren't told apart. Wavenumbers are with the slab held still, so by the reduced mass the stretch of a bond to one of its atoms is too low, by up to about half where that atom is much the lighter. The layer is held still too, so the stretch of a heavy atom's bond to one of its light atoms can be several times too low. The layer's copies are spectators, and whatever the equation names is added to them. Every structure has that same count, which stay whole on the slab but are arranged anew, and its energy is taken against the layer alone, as its own search arranged it, which needn't be the lowest way. What is added can squeeze the spectators into the rest of a small cell, which can cost more than on a wide face at this coverage. Only a metal atom that is added, bare or in a complex, may bond to spectators, and not if one of its ligands is their like. Any other bond to one counts as another species, and so as another step. Whether such a layer would form, or last at a process's temperature, isn't tested here. Each reactant and product is at its lowest found, in a cell of its own with the whole layer.", "the_layer_alone_in_rev-vdW-DF2": {"copies_by_their_bonds": {"C to 1 Mo (×3); C to 2 Mo (×2); C to 3 Mo": 3}}, "search": "The learned potential PET-MAD began 18 scans and 40 guesses with the bonds half made, tried tops in 64 further arrangements of the spectators, and refined the lowest. DFT tried 3 of its lowest paths, and a lower one may exist. Moves between sites, of the spectators too, are taken to be faster than the step.", "known_errors": ["Against 15 barriers of small molecules on Ru, Rh, Ir and NiAl, derived from measurements (three are those of functionals that match molecular beams, one of them RPBE), the mean absolute error was 0.41 eV (46% of the mean size) in rev-vdW-DF2, 0.50 (55%) in r²SCAN+rVV10, 0.35 (39%) in optB88-vdW and 0.16 (18%) in RPBE. On average rev-vdW-DF2 put the 7 from the gas 0.56 eV (77%) too low, the 5 splittings on the surface 0.29 eV (31%) too low and the 3 recombinations 0.28 eV (22%) too high. In rev-vdW-DF2, 29 differences between them of over 0.2 eV (0.87 on average) were 58% off, and 86% had the right sign. So rev-vdW-DF2 missed our pass mark (0.2 eV and 25%, with differences under 50% off and 85% right in sign). RPBE met it. Trends between faces are barely tested. No measured case had a halogen, a precursor or a large ligand, or was on Mo or a silicide.", "That check is of clean faces. Among spectators only two values were checked, water's binding among O on Ru and CO's barrier to burning among O on Rh (with 0.44 of a layer, against the measured 0.5), and the mean absolute error was 0.18 eV (20% of the mean size) in rev-vdW-DF2, 0.33 (37%) in r²SCAN+rVV10, 0.18 (21%) in optB88-vdW and 0.27 (30%) in RPBE. These are too few for a pass.", "A lower arrangement may exist. A fragment that is no step's reactant has seldom had such a start.", "Of 161 random states and tops on covered faces, a search twice as long from another seed found one lower by over 0.1 eV for 29 (18%), by 1.12 eV at most, and only a higher one for 25. It found one for 1 of the 2 that had none.", "In 14 random cases with no spin in the narrower cells, VASP's r²SCAN+rVV10 gave the saddles' heights over their two ends within 0.008 eV of this program's on average (1.0% of their mean size), and 0.04 eV at worst."], "outcome": "The top is a saddle that was converged on DFT's forces, with a negative curvature along its mode. DFT relaxations from its two sides gave the structures before and after it. Those could stop at 0.05 eV/Å, so either may be a shelf and no true minimum.", "top_above_the_reactants_eV": {"covered": {"rev-vdW-DF2": 0.44, "r²SCAN+rVV10": 0.49, "optB88-vdW": 0.43, "RPBE": 0.52, "range": "0.09 eV, 19% of their mean size (0.06 eV without RPBE)"}, "clean": {"rev-vdW-DF2": 0.41, "r²SCAN+rVV10": 0.47, "optB88-vdW": 0.39, "RPBE": 0.42}}, "top_above_the_free_molecule_eV": {"covered": {"rev-vdW-DF2": -1.96, "r²SCAN+rVV10": -2.18, "optB88-vdW": -1.91, "RPBE": -0.9, "range": "1.28 eV, 74% of their mean size (0.27 eV without RPBE)", "signs": "agree"}, "clean": {"rev-vdW-DF2": -1.98, "r²SCAN+rVV10": -2.21, "optB88-vdW": -1.94, "RPBE": -1.14}}, "top_above_the_products_eV": {"covered": {"rev-vdW-DF2": 2.04, "r²SCAN+rVV10": 2.23, "optB88-vdW": 2.04, "RPBE": 2.06, "range": "0.19 eV, 9% of their mean size (0.19 eV without RPBE)"}, "clean": {"rev-vdW-DF2": 1.94, "r²SCAN+rVV10": 2.12, "optB88-vdW": 1.93, "RPBE": 1.92}}, "reaction_energy_eV": {"covered": {"rev-vdW-DF2": -1.6, "r²SCAN+rVV10": -1.74, "optB88-vdW": -1.6, "RPBE": -1.54, "range": "0.20 eV, 12% of their mean size (0.14 eV without RPBE)", "signs": "agree"}, "clean": {"rev-vdW-DF2": -1.52, "r²SCAN+rVV10": -1.65, "optB88-vdW": -1.54, "RPBE": -1.5}}, "rise_of_the_top_from_the_clean_face_eV": {"rev-vdW-DF2": 0.03, "r²SCAN+rVV10": 0.03, "optB88-vdW": 0.03, "RPBE": 0.24, "range": "0.21 eV, of values near zero (0.00 eV without RPBE)", "signs": "too near zero to tell"}, "rates": {"about": "By transition-state theory, at kT/h over the highest in free energy of the top and the two sides, with no tunnelling, diffusion or count of equivalent paths. Where two fragments meet, a constant is per site, and is to be multiplied by both coverages. The adsorbate's atoms vibrate harmonically on a rigid slab, with imaginary modes and those under 50 cm⁻¹ raised to that, which understates the entropy of what is loosely bound. They leave out the layer's own vibrations and the entropy of its arrangements.", "°C": [200, 300, 400], "forward": {"rev-vdW-DF2_zero_point_change_to_the_top_eV": -0.06, "rev-vdW-DF2_prefactor_over_the_top_at_300_°C_per_s": "8.8e+12", "log10_rate_constant_per_s": {"rev-vdW-DF2": [8.8, 9.6, 10.2], "r²SCAN+rVV10": [8.3, 9.2, 9.8], "optB88-vdW": [8.9, 9.7, 10.2], "RPBE": [8.0, 8.9, 9.6], "range": [0.9, 0.8, 0.6], "range_without_RPBE": [0.6, 0.5, 0.4]}}, "backward": {"rev-vdW-DF2_zero_point_change_to_the_top_eV": 0.02, "rev-vdW-DF2_prefactor_over_the_top_at_300_°C_per_s": "5.6e+12", "log10_rate_constant_per_s": {"rev-vdW-DF2": [-9.2, -5.4, -2.7], "r²SCAN+rVV10": [-11.3, -7.1, -4.2], "optB88-vdW": [-9.2, -5.4, -2.7], "RPBE": [-9.4, -5.5, -2.8], "range": [2.1, 1.7, 1.5], "range_without_RPBE": [2.1, 1.7, 1.5]}}, "from_the_gas": {"about": "Of an ideal gas that is trapped at every collision, and then either leaves or takes this step, on 15 sites a nm². It assumes a free way to where the path begins, which may be a ready hole in the layer, so the real chance may be orders of magnitude lower.", "collisions_per_site_and_s_at_10_Pa": [15000.0, 13000.0, 12000.0], "log10_chance_per_collision_if_the_way_in_is_free": {"rev-vdW-DF2": [0.0, 0.0, 0.0], "r²SCAN+rVV10": [0.0, 0.0, 0.0], "optB88-vdW": [0.0, 0.0, 0.0], "RPBE": [0.0, 0.0, 0.0], "range": [0.0, 0.0, 0.0], "range_without_RPBE": [0.0, 0.0, 0.0]}}}, "in_rev-vdW-DF2": {"apart": {"HCHO*": "C to 3 Mo; H to 1 Mo; O to 2 Mo", "CH2*": "C to 3 Mo; H to 1 Mo", "O*": "O to 3 Mo"}, "along_the_path": {"before": {"eV_against_the_top_on_the_structures_mesh": -0.41, "parting_C1–O4_Å": 1.44, "bonded": "C to 3 Mo; H to 1 Mo; O to 2 Mo"}, "top": {"eV_against_the_top_on_the_structures_mesh": 0.0, "parting_C1–O4_Å": 1.89, "bonded": "C to 3 Mo; H to 1 Mo; O to 2 Mo"}, "after": {"eV_against_the_top_on_the_structures_mesh": -1.63, "parting_C1–O4_Å": 2.86, "bonded": "C to 3 Mo; H to 1 Mo; O to 3 Mo"}}, "at_the_top": {"bonds_to_the_slab_Å": {"C1–Mo(s)": [2.2, 2.27, 2.57], "H2–Mo(s)": [2.04], "O4–Mo(s)": [2.0, 2.12]}, "own_bonds_Å": {"C1–H2": 1.15, "C1–H3": 1.1}, "bader_charge_e": -1.3, "bader_charges_e": {"C1": -0.43, "H2": -0.0, "H3": 0.08, "O4": -0.95}, "work_function_eV": {"the_layer_alone": 3.73, "with_it": 3.75}, "wavenumbers_cm-1": "494i 157 264 302 448 501 553 740 896 1409 2464 3015", "to_the_nearest_spectators_Å": ["O4–H(l) 3.03", "H2–H(l) 3.27", "O4–H(l) 3.85"], "structure_Å": "C1 0.00 0.00 1.54; H2 0.05 1.10 1.85; H3 0.04 -0.52 2.51; O4 -1.89 0.12 1.43; Mo(s) -1.62 -1.15 -0.09; Mo(s) 1.06 -1.09 -0.05; Mo(s) 0.28 1.50 -0.14; Mo(s) -2.52 1.44 -0.11; H(l) -4.38 1.40 2.59; H(l) -0.82 4.24 2.10; H(l) -3.84 -2.98 2.62"}}, "notes": ["Some of the clean face's values are from a cell of another width."], "doubts": ["The barrier to getting through the layer from the gas has no estimate here, and may be what limits this step."], "run_times": ["a search for a fragment's layers with the learned potential PET-MAD (172 atoms): 2,164 s on 16 vCPUs (Intel Xeon).", "anneals by molecular dynamics, and relaxations with a learned potential, and not DFT (136 atoms): 90 s on one shared H100.", "relaxations with a learned potential, and not DFT (136 atoms): 2 s on one shared H100.", "rev-vdW-DF2 relaxation of a slab in our DFT code, 4 runs (136 atoms): 226 to 452 s each on 16 vCPUs (AMD EPYC).", "rev-vdW-DF2 single point on a slab in our DFT code, with a search for lower electronic states, 4 runs (136 to 140 atoms): 117 to 1,660 s each on 16 vCPUs (AMD EPYC, Intel Xeon).", "a search for a fragment's poses with the learned potential PET-MAD (104 atoms): 108 s on 16 vCPUs (AMD EPYC).", "a search for a step's saddles with the learned potential PET-MAD, 2 runs (104 to 140 atoms): 1,106 to 2,443 s each on 16 vCPUs (Intel Xeon).", "a search for a fragment's poses among spectators with the learned potential PET-MAD (140 atoms): 466 s on 16 vCPUs (Intel Xeon).", "rev-vdW-DF2 search for a saddle and its ends in our DFT code, with the learned potential PET-MAD choosing the steps (140 atoms): 1,985 s on 16 vCPUs (AMD EPYC).", "r²SCAN+rVV10 single point on a slab in our DFT code, with a search for lower electronic states, 2 runs (136 to 140 atoms): 258 to 419 s each on 16 vCPUs (AMD EPYC, Intel Xeon).", "optB88-vdW single point on a slab in our DFT code, with a search for lower electronic states, 2 runs (136 to 140 atoms): 284 to 295 s each on 16 vCPUs (Intel Xeon).", "RPBE single point on a slab in our DFT code, with a search for lower electronic states, 2 runs (136 to 140 atoms): 91 to 117 s each on 16 vCPUs (AMD EPYC, Intel Xeon).", "rev-vdW-DF2 force constants of an adsorbate by finite differences in our DFT code (140 atoms): 638 s on 16 vCPUs (AMD EPYC)."]}